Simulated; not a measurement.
{"formula": "Mg2FeSbO6", "space_group": "P2_1/m", "property": "band gap and magnetic moments under pressure", "method": {"name": "r²SCAN+U (U = 2.5 eV on Fe), from cells of slightly less and more volume with the shape and atoms relaxed, at 0 K", "program": "dft", "known_error": "In our tests of r²SCAN on nine mostly stiff crystals without moments, the gap's dE/d ln V was on average 1.0 eV from the measured one and its dE/dP 7 meV per GPa, though a soft crystal's error per GPa can be many times that, and those tests say nothing of a magnet's slopes."}, "notes": ["The slopes leave out spin–orbit coupling, which can change them.", "The remaining notes are on the crystal's structure and ground state.", "In our tests on oxides, the gap in r²SCAN with a U missed measured ones by 0.5 eV on average, and was about as often too wide as too narrow.", "r²SCAN+U can choose the wrong magnetic order, or give one to a crystal that really has none."], "caution": "Some of these results are doubtful; see the notes after them.", "values": {"gap_slope_with_pressure_meV_per_GPa": 4.0, "gap_slope_with_log_volume_eV": -0.7, "least_direct_gap_slope_with_log_volume_eV": -0.82, "log_moment_slope_with_log_volume": 0.04, "hydrostatic_bulk_modulus_GPa": 178}, "structure": {"cell": {"a": 5.143, "b": 7.54, "c": 5.339, "beta": 90.61}, "sites": [["Mg", "2e", 0.0184, 0.25, 0.5701], ["Mg", "2e", 0.5068, 0.25, 0.0376], ["Fe", "2a", 0, 0, 0], ["Sb", "2d", 0.5, 0, 0.5], ["O", "2e", 0.6384, 0.25, 0.429], ["O", "2e", 0.8787, 0.25, 0.9313], ["O", "4f", 0.1829, 0.0691, 0.3226], ["O", "4f", 0.3283, 0.069, 0.8105]], "relaxed_in": "r²SCAN+U (U = 2.5 eV on Fe)", "starting_structure": "a calculated one from the Alexandria database"}, "ground_state": {"method": "r²SCAN+U", "program": "dft", "energy_above_hull_meV_per_atom": 87, "band_gap_eV": 2.78, "band_gap_with_spin_orbit_eV": 2.78, "magnetic_order": "antiferromagnetic"}, "notes_on_the_results": {"notes": ["With 2% less and more volume (steps of 0.02 in ln V), and the shape and atoms relaxed, in the same magnetic order, the pressure changes by +3.70 and −3.41 GPa, which is a bulk modulus of 178 GPa. Each 1% of volume changes a by 0.39%, b by 0.34% and c by 0.26%, and the angles too.", "The r²SCAN+U gap changes by +12 meV when squeezed and by −17 meV when stretched, so dE/d ln V is −0.70 eV and dE/dP is 4.0 meV per GPa.", "The least direct gap changes by +14 meV when squeezed and by −19 meV when stretched, so its dE/d ln V is −0.82 eV and its dE/dP is 4.6 meV per GPa.", "The integral of the spin density's size, which is 0.47 μB per atom, changes by −0.08% when squeezed and by +0.07% when stretched, so d ln m/d ln V is 0.04.", "A slope of under 1 eV in the volume is within the method's error, so even its sign is unsure.", "The remaining notes are on the crystal's structure and ground state.", "Another structure of this formula, one from Alexandria in space group R3, lies 71 meV per atom below the crystal."]}, "run_times": {"this_property": ["r²SCAN+U relaxation in a fixed cell, 7 runs (40 atoms, 96 k-points, spin-polarised): from 65 s (3 steps) to 1.9 min (4 steps) on 16 vCPUs (Intel Xeon), summing to 9.7 min.", "r²SCAN+U single point with band energies, 3 runs (40 atoms, 96 k-points, bands at 35 k-points, spin-polarised): 53 to 56 s each on 16 vCPUs (Intel Xeon), summing to 2.8 min.", "Together these used 3.3 vCPU-hours."]}}